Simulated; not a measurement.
{"formula": "Ca6Si2O", "space_group": "P2_1/c", "property": "elastic stiffness", "method": {"name": "r²SCAN, from the stresses under strains of about 1% with the atoms relaxed, at 0 K", "program": "dft", "known_error": "In our tests of r²SCAN on semiconductors and insulators without moments, the bulk modulus was typically 6% from the measured one (167 crystals), and the shear modulus 4%, mostly too high (57)."}, "notes": ["The constants are the independent ones, in Voigt's notation, with x along a and y in the plane of a and b.", "The first three moduli are a polycrystal's, as Hill's means of Reuss's and Voigt's bounds, and they give the sound speeds and the Debye temperature. The hydrostatic bulk modulus is a single crystal's, in the limit of zero pressure. The minimum conductivity is Cahill's estimate of what vibrations alone would carry in the same solid fully disordered, at high temperature, and isn't the crystal's.", "An elastically stable crystal can still have unstable vibrations."], "caution": "The crystal's structure or ground state is in some doubt; see the notes after the results.", "values": {"bulk_modulus_GPa": 36.1, "shear_modulus_GPa": 30.8, "young_modulus_GPa": 72.0, "poisson_ratio": 0.17, "elastically_stable": true, "elastic_constants_GPa": {"C11": 83.6, "C12": 21.1, "C13": 26.6, "C22": 48.2, "C23": 13.6, "C33": 86.0, "C44": 39.3, "C55": 36.2, "C66": 31.7, "C15": 0.4, "C25": -0.7, "C35": -0.1, "C46": 0.5}, "density_g_per_cm3": 2.32, "hydrostatic_bulk_modulus_GPa": 34.3, "bulk_modulus_bounds_GPa": [34.3, 37.8], "shear_modulus_bounds_GPa": [29.8, 31.9], "universal_anisotropy_index": 0.45, "bulk_over_shear_modulus": 1.17, "young_moduli_along_x_y_z_GPa": [69.2, 42.2, 76.4], "linear_compressibilities_along_x_y_z_per_TPa": [5.52, 16.3, 7.35], "longitudinal_sound_speed_km_per_s": 5.77, "transverse_sound_speed_km_per_s": 3.65, "mean_sound_speed_km_per_s": 4.01, "debye_temperature_K": 409, "minimum_lattice_thermal_conductivity_W_per_m_K": 0.85}, "structure": {"cell": {"a": 6.769, "b": 6.882, "c": 11.75, "beta": 125.12}, "sites": [["Ca", "4e", 0.1768, 0.0134, 0.2445], ["Ca", "4e", 0.238, 0.7159, 0.0353], ["Ca", "4e", 0.3201, 0.2035, 0.0363], ["Si", "4e", 0.2598, 0.0408, 0.7503], ["O", "2a", 0, 0, 0]], "relaxed_in": "r²SCAN", "starting_structure": "a calculated one from the Alexandria database"}, "ground_state": {"method": "r²SCAN", "program": "dft", "energy_above_hull_meV_per_atom": 67, "magnetic_order": "none"}, "notes_on_the_results": {"notes": ["The remaining notes are on the crystal's structure and ground state.", "In r²SCAN, a gap as narrow as this crystal's is often half the real one, or less."]}, "run_times": {"this_property": ["r²SCAN relaxation in a fixed cell for the elastic constants, 9 runs (18 atoms, 108 k-points): from 15 s (1 step) to 38 s (4 steps) on 16 vCPUs (AMD EPYC), summing to 4.3 min.", "r²SCAN single point for the elastic constants (18 atoms, 108 k-points): 9 s on 16 vCPUs (AMD EPYC).", "Together these used 71 vCPU-minutes."]}}